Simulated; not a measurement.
{"defect": "a dangling bond on O, backed by one Al and one H", "passivant": "H", "place": "1.9 Å into the amorphous Al₂O₃ from interface 2, monolayer WSe₂ over amorphous Al₂O₃", "stack": "amorphous Al₂O₃ on monolayer WSe₂", "series": ["one dangling bond's passivants (at H217, a dangling bond on O, backed by one Al and one H) in a stack of amorphous Al₂O₃ on monolayer WSe₂, by the passivant", "H on the dangling bonds in a stack of amorphous Al₂O₃ on monolayer WSe₂"], "model": "The clean cell has 220 atoms and is 13.2 × 11.4 Å in the plane. It repeats 6 Å of monolayer WSe₂ and 13 Å of amorphous Al₂O₃, with no vacuum. The periodic stack alternates unstrained monolayer WSe₂ with amorphous Al₂O₃, whose outermost O atoms are 11 Å apart, across van der Waals gaps. The oxide's faces have 2.7 H atoms per nm², in six hydroxyl groups and one water molecule that is bound to Al. The oxide was melted and quenched alone, between flat walls, on the learned potential NEP89, and then annealed on the learned potential PET-MAD, while a restraint kept the film from polarising along the normal. This one was chosen from 8 that r²SCAN+rVV10 relaxed, by their energies, gaps, built-in fields and odd coordinations. r²SCAN+rVV10 aged it by keeping whichever of 126 local disturbances lowered it, and relaxed its atoms and its period. It is one model of many possible local structures.", "method": "Plane-wave PAW DFT in our DFT code, with waves that fade out about a cutoff of 510 eV and end at 561, the one k-point (¼, ¼, ¼) and 0.01 eV of Gaussian smearing. The meta-GGA r²SCAN and the screened hybrid HSE06 each relaxed all the atoms, at a fixed lattice. In this stack r²SCAN has rVV10 and HSE06 has D3(BJ), and the others have no dispersion. In the model that corrects for periodic images, the sheet has its bulk crystal's permittivities over one layer's spacing, and a further 0.6 Å of vacuum, with smoothed edges, parts it from the insulator on each side. That width was fitted to the far atoms' potentials in 58 charged states of such stacks with glasses, and in five with h-BN. The learned potential PET-MAD, which knows no charge, relaxed 10 starts of the bare defect and 14 with the passivant, and proposed their forms. Rough neutral single points, and then the relaxed states' orbitals, suggested which charges could be stable with the Fermi level between about -1.6 and 3.2 eV on HSE06's scale below. No charge past ±4 was tried, nor past ±2 in a cell that differs from the clean one only by an O atom or an added H. r²SCAN relaxed the likeliest forms, and any that were built by rule, with the charge 0 or −1 when bare and 0 with the passivant. In each charge that the passivated one held, it also relaxed any new form among the lowest two that another learned potential found from those forms and 32 or more distortions. For the bare neutral, HSE06 also had three starts with the O pushed 0.45 Å aside. HSE06 relaxed the lowest of them, and further starts. Each charge's lowest state was then solved again with a free spin and a search for lower electronic states. A charge counts only if it stays at the defect, and its periodic images are removed by this study's own solution of Komsa and Pasquarello's model for layered dielectrics. The single points are only of the charges that HSE06 holds. So small a cell can't show a shallow level. A layer's band edges are calculated apart, in the same functional on a k-mesh, and lined up by the potential at its inner atoms. They are the bulk material's, and lack a thin layer's confinement, though a monolayer's are those of the lone sheet. A crystal's have r²SCAN's shift from spin–orbit coupling, which nothing else has, and a glass's lie in the tails of its bands. No energy has vibrations or temperature.", "known_errors": "Against 10 measured activation energies of H₂'s reaction with dangling bonds and of the H's loss, with zero-point terms, HSE06 was 0.35 eV off on average (16% of their size). That missed our marks, but beat predicting no change between like cases. The others' mean misses were: HISS 0.36 eV (17%), r²SCAN 0.39 eV (18%). At the Si and Ge of a channel, its barriers counted from H₂ in the gas were on average 0.33 eV too low (21%), and its energies to free an H atom 0.48 eV too high (18%). Some of the measured barriers count from H₂ dissolved in the oxide, which could move that first error by 0.1 eV (6%) either way. Those are all in Si, SiGe, SiC or SiO₂, and no other material's, passivant's or step's energy was checked. r²SCAN's anharmonic X–H stretches were on average 2.6% from 12 measured ones, some of them on free surfaces. That failed our check, as it did no better between like cases than predicting no change. Against 10 measured levels of dangling bonds at Si and SiC under SiO₂, HSE06 was 0.58 eV off on average (28% of the gap). That failed our check, as it did no better between like cases than predicting no change. On Si its +1/0 levels were on average 0.31 eV too low (28%), and its 0/−1 levels 0.13 eV too high (12%). On SiC those of a C adatom over a second-layer C, which may not be the measured centre, were 2.01 eV too high (62%). Against 46 measured levels of main-group defects in bulk crystals, placed in the middle of such stacks' channels, HSE06 gave a value for 43, and was 0.13 eV off on average (7% of the gap). That missed our marks, but beat predicting no change between like cases. Against 24 measured levels of transition metals placed likewise, HSE06 was 0.18 eV off on average (13% of the gap). That passed our check. Against 9 measured levels in insulators, which are less surely assigned, HSE06 gave a value for 7, and was 0.54 eV off on average (8% of the insulator's calculated gap), mostly too low. That missed our marks, but beat predicting no change between like cases. Against 36 measured valence offsets at insulators, HSE06 was 0.73 eV off on average (36% of their size), mostly too low. That missed our marks, but beat predicting no change between like cases. HSE06's isotropic hyperfine couplings were a median of 22% from 9 measured ones. That missed our marks, but beat predicting no change between like cases. A 4×4 k-mesh moved r²SCAN's formation energies of seven defects by up to 0.03 eV (about 1%) in a stack on Si that is 12 Å wide, and a Si vacancy's by 0.18 eV (about 5%) in one of 11 Å. The search for forms had one round unless the method says two, and it can miss a lower one, above all in a glass. After one round, a harder search put some charge over 0.1 eV lower in r²SCAN in 18 of 70 random defects, by 0.55 eV on average (19% of those formation energies) and up to 1.3. After two, a third round did so in 8 of 50 others, by 0.47 eV on average (23% of those formation energies) and up to 1.0. A state with fewer than two unpaired electrons had our DFT code's light search for lower electronic states, and its standard one lowered none of 180 such states. In 139 defects, VASP's r²SCAN levels on the same structures differed by 0.02 eV on average (0.8% of the first layer's HSE06 gap). In 73 cases drawn at random, a wider search from another seed found a passivated form over 0.1 eV lower in r²SCAN for 21, by up to 3.44 eV (74% of its binding energy). In 69 cases, VASP's r²SCAN binding energy on the same structures differed by 0.03 eV on average (0.5%).", "notes": ["The passivated site is the clean stack's own, which was built round this H.", "In each charge the search preferred forms in which the passivant stays as a cap on that atom. One with other bonds can be lower.", "The lone interstitial: In HSE06's charge +1 it brings the new bond O197–H221. In HSE06's charge −1 it brings the new bonds Al52–O200, Al74–H221, Al88–O153, Al88–H221 and Al100–O211.", "Bare: In HSE06's charge −1 the whole sheet has slid along the film, as only so small a cell allows. That is in its energy.", "Bare: None of the other charges that were tried gave HSE06 a deep level in that range. This cell can't show a shallow level.", "Bare: The defect may have further levels in its own layer's wider gap, since a charge whose orbital lies in the bands of monolayer WSe₂ can't be kept on it here.", "With the passivant: No other charge was run, as no form had an orbital at the defect that could take one in that range. This cell can't show a shallow level.", "With the passivant: The defect may have further levels in its own layer's wider gap, since a charge whose orbital lies in the bands of monolayer WSe₂ can't be kept on it here."], "conventions": "Edges, levels and orbitals count from each functional's own valence edge of monolayer WSe₂, where that layer comes nearest to the bare defect, though a lone interstitial inside that layer counts from the edge at its own place. A built-in field makes that edge vary with depth, which moves any energy that changes the charge. A binding energy is what it takes to remove the passivant, and a reaction energy is negative where passivation gives energy off. An energy at an edge or at mid-gap has the Fermi level there in monolayer WSe₂, and each defect in its lowest held charge. Atoms keep their numbers in the clean stack, added ones follow those, and z runs across the layers. Each near atom is at its periodic image nearest the defect, so a bond may cross the cell's edge. An IAO charge is an atom's charge in our DFT code's intrinsic atomic orbitals.", "band_edges_eV": {"HSE06": {"monolayer WSe₂": {"valence": 0.0, "conduction": 1.75}, "amorphous Al₂O₃": {"valence": -2.24, "conduction": 3.2}}, "HISS": {"monolayer WSe₂": {"valence": 0.0, "conduction": 1.82}, "amorphous Al₂O₃": {"valence": -2.83, "conduction": 3.68}}, "TASK": {"monolayer WSe₂": {"valence": 0.0, "conduction": 1.49}, "amorphous Al₂O₃": {"valence": -1.7, "conduction": 4.42}}, "r²SCAN": {"monolayer WSe₂": {"valence": 0.0, "conduction": 1.41}, "amorphous Al₂O₃": {"valence": -1.57, "conduction": 2.73}}}, "binding_energy_eV": {"against a free H atom": {"at the valence edge": {"HSE06": 3.92, "HISS": 3.9, "r²SCAN": 3.59}, "at mid-gap": {"HSE06": 3.04, "HISS": 2.99, "r²SCAN": 2.88}, "at the conduction edge": {"HSE06": 2.17, "HISS": 2.08, "r²SCAN": 2.18}}, "against interstitial H, as found at one place 4.8 Å into the amorphous Al₂O₃": {"at the valence edge, where HSE06 gives that the charge +1": {"HSE06": 0.88, "r²SCAN": 0.8}, "at mid-gap, where HSE06 gives that the charge +1": {"HSE06": 0.88, "r²SCAN": 0.8}, "at the conduction edge, where HSE06 gives that the charge −1": {"HSE06": 0.43, "r²SCAN": 0.52}}}, "reaction_energy_at_mid-gap_eV": {"exchanging atoms with H₂ molecules": {"HSE06": -0.78, "HISS": -0.73, "r²SCAN": -0.55}}, "effect on the gap of monolayer WSe₂": {"bare, it has the charge −1 across the gap, as a fixed charge or an ionised acceptor; with the passivant, it is neutral across the gap": ["HSE06", "HISS", "r²SCAN"]}, "lowest_held_charges_as_the_Fermi_level_rises_through_that_gap": {"bare": {"HSE06": ["−1"], "HISS": ["−1"], "TASK": ["−1"], "r²SCAN": ["−1"]}, "passivated": {"HSE06": ["0"], "HISS": ["0"], "r²SCAN": ["0"]}}, "charge_transition_levels_eV": {"bare": "No deep level was found.", "passivated": "No deep level was found."}, "agreement_of_the_functionals": {"spread_of_the_binding_energy_at_mid-gap": "0.16 eV, or 5% of HSE06's binding energy", "all_give_the_reaction_with_the_elements_one_sign": true, "all_give_one_effect_on_the_gap": true}, "bare_at_mid-gap_in_HSE06": [{"charge": "−1", "net_spin_moment_mu_B": 0, "atoms": [{"atom": "O162", "bonds_angstrom": {"H218": 0.964, "Al68": 1.892, "Al80": 1.987}, "bond_angles_degrees": [107.0, 113.3, 136.0], "iao_charge": -0.76, "iao_charge_in_the_clean_stack": -0.67}, {"atom": "Al88", "bonds_angstrom": {"O200": 1.741, "O171": 1.763, "O165": 1.766, "O153": 1.913}, "bond_angles_degrees": [100.7, 101.8, 103.5, 106.2, 118.1, 123.1], "iao_charge": 1.32, "iao_charge_in_the_clean_stack": 1.32}, {"atom": "O135", "bonds_angstrom": {"Al95": 1.821, "Al57": 1.841, "Al102": 1.845}, "bond_angles_degrees": [100.0, 104.4, 105.5], "iao_charge": -0.89, "iao_charge_in_the_clean_stack": -0.86}], "new_bonds_angstrom": {"Al62–O122": 1.84, "Al80–O162": 1.99, "Al88–O153": 1.91, "Al99–O123": 2.1}, "broken_bonds_angstrom": {"Al88–O135": 2.46}, "largest_move_of_a_host_atom_angstrom": {"within 5 Å": 2.55, "beyond": 0.76}, "included_correction_for_periodic_images_eV": 0.11}], "passivated_in_HSE06": [{"charge": "0", "net_spin_moment_mu_B": 0, "atoms": [{"atom": "O162", "bonds_angstrom": {"H218": 0.968, "H217": 1.009, "Al68": 1.892}, "bond_angles_degrees": [108.7, 111.0, 115.8], "iao_charge": -0.68, "iao_charge_in_the_clean_stack": -0.67}, {"atom": "H217", "bonds_angstrom": {"O162": 1.009}, "iao_charge": 0.4, "iao_charge_in_the_clean_stack": 0.4}], "distances_across_the_defect_angstrom": {"O162–H217": 1.01}, "largest_move_of_a_host_atom_angstrom": {"within 5 Å": 1.23, "beyond": 0.09}, "included_correction_for_periodic_images_eV": 0.0, "near_atoms_angstrom": {"O162": [0.5, -0.08, 0.01], "H217": [-0.5, 0.08, -0.01], "H218": [0.7, -0.72, 0.7], "Al68": [1.14, -0.5, -1.72], "O161": [-2.09, 0.53, -0.11], "H219": [-1.91, 1.48, 0.05], "O166": [0.5, 1.25, -2.11], "O187": [-0.07, -1.86, -1.83], "Se5": [-0.21, 1.41, 2.64], "O195": [2.39, -1.84, -1.28], "Se3": [1.46, -1.48, 2.63], "O122": [2.97, 1.33, -1.0], "Al82": [1.79, 2.45, -1.62], "Se31": [-1.84, -1.46, 2.61], "Al67": [-1.68, -1.71, -2.63], "H220": [-0.92, 3.44, -0.14], "Al60": [-3.33, 0.47, -1.34], "O118": [-1.33, -0.04, -3.37], "O134": [-1.83, 3.14, -0.19]}}], "hydrogen's_vibrations_in_r²SCAN": {"charge": "0", "stretches_with_only_that_bond's_atoms_moving_per_cm": [{"bond": "O162–H217", "length_angstrom": 1.019, "with_H": {"harmonic": 2729}, "with_D": {"harmonic": 1987, "anharmonic_fundamental": 1711}}], "harmonic_modes_of_its_H_with_all_other_atoms_held_per_cm": [1035, 1350, 2640], "their_zero_point_energy_eV": {"H": 0.311, "D": 0.22}}, "higher_forms_with_the_passivant": {"charge 0": {"r²SCAN": [{"eV_higher": 0.03, "net_spin_moment_mu_B": 0}]}}, "run_times": ["r²SCAN relaxation in our DFT code, 36 runs (219 to 221 atoms): 113 to 987 s each on 16 vCPUs (AMD EPYC, Intel Xeon).", "search of the defect's forms with the learned potential PET-MAD, 4 runs (219 to 221 atoms): 182 to 378 s each on 16 vCPUs (AMD EPYC, Intel Xeon).", "r²SCAN single point with a search for lower states in our DFT code, 5 runs (219 to 221 atoms): 315 to 462 s each on 16 vCPUs (AMD EPYC, Intel Xeon).", "r²SCAN rough single points on the proposed forms in our DFT code, 9 runs (219 to 221 atoms): 51 to 127 s each on 16 vCPUs (AMD EPYC, AMD EPYC 9755, Intel Xeon, Intel Xeon 6975P-C).", "HSE06 relaxation in our DFT code (220 atoms): 34 s on one H200.", "HSE06 single point with a search for lower states in our DFT code, 3 runs (220 to 221 atoms): 37 to 45 s each on one H200.", "HSE06 relaxation in our DFT code, 7 runs (219 to 221 atoms): 468 to 4,950 s each on 16 vCPUs (AMD EPYC, AMD EPYC 9755, Intel Xeon, Intel Xeon Platinum 8124M).", "HSE06 single point with a search for lower states in our DFT code, 2 runs (219 to 220 atoms): 861 to 1,795 s each on 32 vCPUs (AMD EPYC, AMD EPYC 9755).", "HSE06 relaxation in our DFT code, 3 runs (219 atoms): 40 to 81 s each on one H100.", "HISS single point with a search for lower states in our DFT code, 2 runs (219 to 220 atoms): 863 to 1,982 s each on 32 vCPUs (AMD EPYC, Intel Xeon).", "HISS single point with a search for lower states in our DFT code (220 atoms): 72 s on one H100.", "TASK single point with a search for lower states in our DFT code, 2 runs (219 to 220 atoms): 278 to 304 s each on 16 vCPUs (AMD EPYC).", "relaxations with a learned potential, and not DFT, 5 runs (220 to 221 atoms): 8 to 18 s each on one shared H100.", "r²SCAN displacements of hydrogen in our DFT code (220 atoms): 629 s on 16 vCPUs (Intel Xeon 6975P-C)."]}